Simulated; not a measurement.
{"formula": "SrLa3Cr4O12", "space_group": "Cm", "property": "relaxed structure and formation energy", "method": {"name": "r²SCAN+U (U = 1 eV on Cr)", "program": "dft", "known_error": "On oxides and halides with a U in our tests, it missed measured formation enthalpies by 0.03 eV per atom and volumes by 1% on average. Its competing phases and elements may have used any of our builds. Put on one zero, their energies agreed within 0.13 meV per atom in nine of ten, but about one magnetic run in fifty ended in another state."}, "notes": ["A learned potential took the relaxation's first steps, and DFT finished it. No distortion of lower symmetry was looked for, except any that an order of spins or orbitals brings, so the crystal may be unstable against one.", "The hull is built from a list of measured and predicted phases of these elements, in the same method. Most of those were relaxed by a learned potential and then loosely by DFT, which in a few left the potential's cell as it was.", "The energies of the metals with a U, and of O₂, F₂ and Cl₂, each have a shift that is fitted to measured formation enthalpies.", "The states at the Fermi level are averaged over about 0.1 eV.", "A label such as La1 counts that element's sites, in the structure's order.", "The formation energy is relative to fcc Sr (ferromagnetic in r²SCAN, unlike the real metal; the moments lower that metal by about 8 meV per Sr atom), double hcp La, Cr's fitted energy and O₂'s fitted energy.", "r²SCAN+U can choose the wrong magnetic order, or give one to a crystal that really has none."], "caution": "Some of these results are doubtful; see the notes after them.", "structure": {"cell": {"a": 7.792, "b": 7.65, "c": 7.78, "beta": 90.5}, "sites": [["Sr", "2a", 0, 0, 0], ["La", "2a", 0.0008, 0, 0.4942], ["La", "2a", 0.4947, 0, 0.4981], ["La", "2a", 0.5034, 0, 0.9945], ["Cr", "4b", 0.2491, 0.2499, 0.2462], ["Cr", "4b", 0.2489, 0.2498, 0.7487], ["O", "2a", 0.2262, 0, 0.7753], ["O", "2a", 0.2864, 0, 0.2187], ["O", "2a", 0.7161, 0, 0.2806], ["O", "2a", 0.7745, 0, 0.7094], ["O", "4b", 0.2446, 0.2829, 0.9977], ["O", "4b", 0.2488, 0.2152, 0.4974], ["O", "4b", 0.4992, 0.2182, 0.7444], ["O", "4b", 0.4989, 0.2806, 0.2554]], "relaxed_in": "r²SCAN+U (U = 1 eV on Cr)", "before_relaxation": {"source": "a calculated one from the Materials Project", "space_group": "P1", "cell": {"a": 5.534, "b": 5.589, "c": 7.823, "alpha": 90.07, "beta": 91.02, "gamma": 90.65}, "sites": [["Sr", "1a", 0, 0, 0], ["La", "1a", 0.4995, 0.5064, 0.4953], ["La", "1a", 0.5015, 0.5017, 0.0009], ["La", "1a", 0.9992, 0.0041, 0.4935], ["Cr", "1a", 0.0008, 0.504, 0.7504], ["Cr", "1a", 0.4998, 0.0023, 0.247], ["Cr", "1a", 0.4999, 0.0034, 0.7485], ["Cr", "1a", 0.9992, 0.5032, 0.2479], ["O", "1a", 0.0011, 0.4509, 0.9896], ["O", "1a", 0.2169, 0.7717, 0.7718], ["O", "1a", 0.22, 0.2246, 0.2852], ["O", "1a", 0.2794, 0.2863, 0.714], ["O", "1a", 0.2856, 0.7142, 0.2198], ["O", "1a", 0.4988, 0.9411, 0.4992], ["O", "1a", 0.5004, 0.0699, 0.997], ["O", "1a", 0.7148, 0.714, 0.7754], ["O", "1a", 0.7185, 0.2852, 0.2817], ["O", "1a", 0.7772, 0.7789, 0.2254], ["O", "1a", 0.7844, 0.2326, 0.7102], ["O", "1a", 0.9984, 0.5645, 0.5037]]}}, "values": {"formation_energy_eV_per_atom": -3.058, "energy_above_hull_meV_per_atom": 7, "band_gap_eV": 0.0, "states_at_fermi_level_per_eV_per_atom": 0.22, "unenhanced_sommerfeld_coefficient_mJ_per_K2_per_mol_of_atoms": 0.51, "density_g_per_cm3": 6.48, "volume_Å3_per_atom": 11.59, "magnetic_order": "antiferromagnetic", "kind_of_order_is_decided_in_this_method": true, "net_moment_μB_per_formula_unit": 0.0, "dimensions_of_bonding": 3, "is_polar": true, "nearest_neighbours_Å": {"Cr–O": 1.93, "La–O": 2.43, "Sr–O": 2.49}, "neighbours": {"Sr": "11 O at 2.49 to 2.93 Å [1 more O at 3.12 Å]", "La1 and La3": "11 O at 2.44 to 2.96 Å [1 more O at 3.08 to 3.10 Å]", "La2": "12 O at 2.43 to 3.02 Å [distorted LaO₁₂ cuboctahedron]", "Cr1 and Cr2": "6 O at 1.93 to 1.97 Å [CrO₆ octahedron, angles 86 to 93°]", "O1": "2 Cr at 1.93 Å (164° apart), 1 Sr at 2.49 Å and 3 La (1 at 2.74, 1 at 2.79 and 1 at 3.02 Å)", "O2 and O4": "2 Cr at 1.95 Å (158 to 159° apart), 2 La at 2.44 to 2.72 Å and 1 Sr at 2.79 to 2.85 Å", "O3": "2 Cr at 1.95 Å (158° apart) and 3 La (1 at 2.43 and 2 at 2.76 Å)", "O5": "2 Cr at 1.95 Å (165° apart), 2 La at 2.51 and 2.96 Å and 2 Sr at 2.59 and 2.88 Å", "O6": "2 Cr at 1.97 Å (165° apart) and 4 La (2 at 2.53 to 2.54 and 2 at 2.93 to 2.94 Å)", "O7": "2 Cr at 1.96 and 1.97 Å (166° apart), 3 La (1 at 2.54, 1 at 2.56 and 1 at 2.90 Å) and 1 Sr at 2.93 Å", "O8": "2 Cr at 1.96 and 1.97 Å (166° apart), 3 La (1 at 2.50, 1 at 2.86 and 1 at 2.95 Å) and 1 Sr at 2.60 Å"}, "shortest_distances_of_other_pairs_Å": {"Sr–Cr": 3.32, "La–Cr": 3.32, "Cr–Cr": 3.82, "Sr–La": 3.83, "La–La": 3.83}, "lowest_mixture_of_other_formulas": [{"formula": "LaCrO3", "space_group": "Pnma", "share_of_atoms": 0.75, "formation_energy_eV_per_atom": -3.199, "structure_is_from": "the Materials Project"}, {"formula": "Sr3Cr2O8", "space_group": "C2", "share_of_atoms": 0.163, "formation_energy_eV_per_atom": -2.668, "structure_is_from": "the Materials Project"}, {"formula": "SrCr2O4", "space_group": "Pmmn", "share_of_atoms": 0.087, "formation_energy_eV_per_atom": -2.66, "structure_is_from": "the Materials Project"}], "energy_above_that_mixture_meV_per_atom": 7}, "notes_on_the_results": {"notes": ["The crystal's relaxation began in space group P1 with 20 atoms in the primitive cell, and ended within 0.03 Å of the higher symmetry of space group Cm.", "Through its 11 O, Sr shares faces with 4 La and 6 Cr, edges with 2 La and 2 Cr, and corners with 4 Sr and 7 La. Through its 11 O, La1 shares faces with 1 Sr, 4 La and 6 Cr, edges with 1 Sr and 2 Cr, and corners with 10 La. Through its 12 O, La2 shares faces with 6 La and 8 Cr, and corners with 7 Sr and 4 La. Through its 11 O, La3 shares faces with 3 Sr, 2 La and 6 Cr, edges with 1 Sr and 2 Cr, and corners with 10 La. Through its 6 O, Cr1 shares faces with 1 Sr and 5 La, edges with 1 Sr and 1 La, and corners with 6 Cr (Cr–O–Cr 158 to 166°). Through its 6 O, Cr2 shares faces with 2 Sr and 5 La, an edge with 1 La, and corners with 6 Cr (Cr–O–Cr 158 to 166°).", "Another structure of this formula, one from the Materials Project in space group Pmm2, is level with the crystal, and has nearly the same volume.", "Occupations of the d shells' natural orbitals, out of 1 for each spin, with U = 1 eV on Cr: Cr1, majority 0.98 × 2, 0.84, 0.33, 0.32 and minority 0.26, 0.25, 0.13, 0.12 × 2; Cr2, majority 0.98 × 2, 0.83, 0.33, 0.32 and minority 0.26, 0.25, 0.13 × 2, 0.12.", "The electrons with a U may settle in several states, and this is the lowest that a search found in this cell.", "Its Fermi level lies about 0.3 eV below a gap of about 2.0 eV, with 2 holes between them for every 40 atoms. A functional without exact exchange, or a high symmetry, can spread out a carrier that the real crystal traps.", "The crystal comes out as a metal with its U, which suits insulators: a U favours moments, and an order of charges or orbitals that would open a gap can be missed."]}, "run_times": {"relaxation_and_ground_state": ["The learned potential PET-OMat, first guess at the structure, which DFT may not use (20 atoms): 10 s on 4 vCPUs (AMD EPYC).", "r²SCAN+U single point, 6 runs (20 atoms, 36 k-points, spin-polarised): 29 to 71 s each on 4 vCPUs, summing to 4.6 min.", "r²SCAN+U single point, 23 runs (light settings): from 16 s (20 atoms, 108 k-points) to 96 s (40 atoms, 72 k-points, spin-polarised) on 16 vCPUs (AMD EPYC), summing to 20 min.", "r²SCAN+U search for the lowest filling of the orbitals (20 atoms, 12 k-points, spin-polarised, light settings): 5.7 min on 4 vCPUs (AMD EPYC 9R45).", "r²SCAN+U search for the lowest filling of the orbitals (40 atoms, 8 k-points, spin-polarised, light settings): 18 s on 16 vCPUs (AMD EPYC).", "r²SCAN+U relaxation, 5 runs (spin-polarised): from 1.7 min (20 atoms, 392 k-points, 2 steps) to 4.7 min (40 atoms, 90 k-points, 8 steps) on 16 vCPUs (AMD EPYC), summing to 16 min.", "r²SCAN+U single point with band energies (40 atoms, 200 k-points, bands at 220 k-points, spin-polarised): 6.3 min on 16 vCPUs (AMD EPYC).", "Together these used 12 vCPU-hours."]}}